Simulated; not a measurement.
{"formula": "LaPt2Zn3", "space_group": "P6/mmm", "property": "relaxed structure and formation energy", "method": {"name": "r²SCAN", "program": "our DFT code", "known_error": "On alloys and other crystals with few anions or none in our tests, it missed measured formation enthalpies by 0.05 eV per atom and volumes by 1.5% on average. Its competing phases and elements may have used any of our builds. Put on one zero, their energies agreed within 0.13 meV per atom in nine of ten, but about one magnetic run in fifty ended in another state."}, "notes": ["A learned potential took the relaxation's first steps, and DFT finished it. No distortion of lower symmetry was looked for, except any that an order of spins or orbitals brings, so the crystal may be unstable against one.", "The values with spin–orbit coupling rest on a further run, with no atom moved. All the others leave it out. In our tests on six compounds, our DFT code and VASP differed by 0.01 eV per atom on average in the coupling's effect on the formation energy.", "The hull is built from a list of measured and predicted phases of these elements, in the same method. Most of those were relaxed by a learned potential and then loosely by DFT, which in a few left the potential's cell as it was.", "In our tests the cohesive energies of 22 transition metals missed by 0.4 eV per atom on average, and a compound carries its elements' errors in proportion.", "The states at the Fermi level are averaged over about 0.1 eV.", "The formation energy is relative to double hcp La, fcc Pt and hcp Zn.", "Our list of phases has no other structure of this formula, so none was compared."], "structure": {"cell": {"a": 5.461, "c": 4.21}, "sites": [["La", "1a", 0, 0, 0], ["Pt", "2c", "1/3", "2/3", 0], ["Zn", "3g", 0.5, 0, 0.5]], "relaxed_in": "r²SCAN", "before_relaxation": {"source": "a calculated one from the Open Quantum Materials Database", "space_group": "P6/mmm", "cell": {"a": 5.475, "c": 4.275}, "sites": [["La", "1a", 0, 0, 0], ["Pt", "2c", "1/3", "2/3", 0], ["Zn", "3g", 0.5, 0, 0.5]]}}, "values": {"formation_energy_eV_per_atom": -0.776, "energy_above_hull_meV_per_atom": 29, "cohesive_energy_eV_per_atom": 4.06, "band_gap_eV": 0.0, "states_at_fermi_level_per_eV_per_atom": 0.42, "unenhanced_sommerfeld_coefficient_mJ_per_K2_per_mol_of_atoms": 0.98, "density_g_per_cm3": 11.07, "volume_Å3_per_atom": 18.13, "magnetic_order": "none", "formation_energy_with_spin_orbit_eV_per_atom": -0.757, "band_gap_with_spin_orbit_eV": 0.0, "states_at_fermi_level_with_spin_orbit_per_eV_per_atom": 0.44, "dimensions_of_bonding": 3, "is_polar": false, "nearest_neighbours_Å": {"Pt–Zn": 2.63, "La–Pt": 3.15}, "neighbours": {"La": "6 Pt at 3.15 Å and 12 Zn at 3.45 Å", "Pt": "6 Zn at 2.63 Å, 3 La at 3.15 Å and 3 Pt at 3.15 Å", "Zn": "4 Pt at 2.63 Å, 4 Zn at 2.73 Å and 4 La at 3.45 Å [icosahedron]"}, "lowest_mixture_of_other_formulas": [{"formula": "LaPt2Zn4", "space_group": "P4_2/mnm", "share_of_atoms": 0.583, "formation_energy_eV_per_atom": -0.74, "structure_is_from": "Alexandria"}, {"formula": "LaPt2Zn2", "space_group": "I4/mmm", "share_of_atoms": 0.417, "formation_energy_eV_per_atom": -0.898, "structure_is_from": "OQMD"}], "energy_above_that_mixture_meV_per_atom": 29}, "notes_on_the_results": {"notes": ["The relaxed crystal is itself among the listed phases, one built by analogy with a form of LaNi₂Zn₃.", "No lower state came from starting with parallel or opposed spins."]}, "run_times": {"relaxation_and_ground_state": ["The learned potential PET-MAD, first guess at the structure, which DFT may not use (6 atoms): 10 s on 4 vCPUs (AMD EPYC).", "Our DFT code, r²SCAN single point, 10 runs: from 5 s (6 atoms, 490 k-points, light settings) to 16 s (12 atoms, 245 k-points, spin-polarised, light settings) on 4 vCPUs (AMD EPYC), summing to 82 s.", "Our DFT code, r²SCAN single point, 2 runs (12 atoms, spin-polarised, light settings): 12 s (240 k-points) and 16 s (216 k-points) on 16 vCPUs (AMD EPYC).", "Our DFT code, r²SCAN relaxation (6 atoms, 441 k-points, 5 steps): 11 s on 4 vCPUs (AMD EPYC).", "Our DFT code, r²SCAN single point with band energies (6 atoms, 490 k-points, bands at 171 k-points): 10 s on 4 vCPUs (AMD EPYC).", "Our DFT code, r²SCAN single point with density of states (6 atoms, 189 k-points, 1,512-point k-mesh for the density of states): 9 s on 4 vCPUs (AMD EPYC).", "Our DFT code, r²SCAN+SOC single point with density of states (6 atoms, 189 k-points, 1,512-point k-mesh for the density of states): 13 s on 16 vCPUs (AMD EPYC).", "Together these used 19 vCPU-minutes."]}}